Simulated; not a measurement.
{"material": "amorphous Si₀.₈Hf₀.₂O₂ on 4H-SiC", "family": "amorphous insulators on GaN and silicon carbide", "design": {"channel": "4H-SiC", "host": "Si", "guest": "Hf", "share": 0.2, "nitrogen": 0}, "what": "one periodic stack of amorphous Si₀.₈Hf₀.₂O₂ and 4H-SiC(0001), with two interfaces", "formula": "Hf7C120H24O82Si148", "method": "Quenched from the melt with the learned potential PET-MAD, and partly relaxed in r²SCAN with the channel's inner planes held. The barriers use this stack's line-up, HSE06 edges for the channel, and dielectric-dependent PBE0 edges for the vibrating glass. The channel is two mirrored halves, whose backs are capped with hydrogen and face each other across a gap.", "check_against_measurements": {"summary": "Barriers for holes were compared with 18 photoemission values from three groups, mostly of simple oxides on GaN. A change of insulator within one group's values was 0.63 eV off, against 1.03 eV for predicting no change, but among the metal oxides alone it was hardly better than predicting no change. Barriers for electrons failed the same check (1.6 eV off, no better than no change), and oxynitrides, the interface's own dipole and the other properties are unchecked.", "properties": {"barrier for holes": {"bar": "missed, with an error in a change of 0.63 eV, where 0.5 was allowed and predicting no change gives 1.03", "least_change_taken_as_resolved": "0.65 eV"}}, "failed": {"barrier for electrons": "an error in a change of 1.63 eV, against a bar of 0.50 and 1.60 for predicting no change"}}, "known_limit": "Against 12 measured cases on GaN and SiC, ten of this method's conduction edges were within about 0.8 eV, as often high as low. MgO's was about 3 eV too low, and that of an oxide of Al and Ti 1.5 eV too high. So a change in the barrier for electrons between insulators was no better than predicting none.", "caveats": ["By our own rule, a cell is partly crystallised if its cations' strongest Bragg peak is over half a perfect crystal's. Glassy ones have 0.15 to 0.4 of it, and some lie between.", "The hybrid's gaps of these glasses can miss those of real films by about 2 eV either way. Silica's is 9.9 eV against a measured 8.9 (Afanas'ev and Stesmans, 2000), and MgO's barriers on GaN are 2.3 eV for holes and 0.1 for electrons, against a measured 1.2 and 2.8 (Supardan and colleagues, 2019)."], "against_photoemission": "This very pair wasn't compared. In the check's SiO₂ on 4H-SiC, the insulator's conduction edge over the channel's valence edge is 0.13 eV above one group's measured value, and the barrier for holes is 0.88 eV above one group's measured value. This design may miss by another amount.", "quench_ps": 13.8, "partly_crystallised": false, "strongest_bragg_peak_of_the_cations": 0.198, "barriers_ev": {"electrons": 3.116, "holes": 2.703}, "r2scan_gap_at_one_k_point_ev": 0.003, "largest_force_left_ev_angstrom": 0.089, "structure_from_learned_potential": {"lattice_angstrom": [[9.228, 5.328, 0.0], [-9.228, 5.328, 0.0], [0.0, 0.0, 46.241]], "sites_fractional": [["Si", 0.0057, 0.5065, 0.5903], ["Si", 0.1698, 0.8351, 0.5924], ["Si", 0.0088, 0.0086, 0.5946], ["Si", 0.1708, 0.3358, 0.5943], ["Si", 0.3387, 0.6709, 0.5903], ["Si", 0.3368, 0.1701, 0.5942], ["Si", 0.5, 0.5021, 0.5919], ["Si", 0.6702, 0.8376, 0.5934], ["Si", 0.5036, 0.0006, 0.5958], ["Si", 0.673, 0.3426, 0.5929], ["Si", 0.8365, 0.6764, 0.5937], ["Si", 0.8352, 0.1782, 0.5958], ["C", 0.1716, 0.6722, 0.577], ["C", 0.3377, 0.0021, 0.5807], ["C", 0.1712, 0.1708, 0.5791], ["C", 0.3338, 0.5016, 0.5785], ["C", 0.5049, 0.8388, 0.579], ["C", 0.5034, 0.3361, 0.5794], ["C", 0.6693, 0.6703, 0.5787], ["C", 0.839, 0.0091, 0.5817], ["C", 0.6672, 0.1701, 0.5806], ["C", 0.8381, 0.5089, 0.579], ["C", 0.0044, 0.8395, 0.5799], ["C", 0.0028, 0.3363, 0.5798], ["Si", 0.1674, 0.6678, 0.5373], ["Si", 0.3345, 0.0003, 0.5391], ["Si", 0.1672, 0.1672, 0.5387], ["Si", 0.3329, 0.4996, 0.5381], ["Si", 0.5011, 0.8349, 0.5384], ["Si", 0.5004, 0.3334, 0.5386], ["Si", 0.6672, 0.6672, 0.5383], ["Si", 0.8347, 0.0024, 0.5395], ["Si", 0.6663, 0.1666, 0.5391], ["Si", 0.8337, 0.5018, 0.5382], ["Si", 0.0006, 0.8345, 0.5387], ["Si", 0.0002, 0.3328, 0.5387], ["C", 0.1667, 0.5, 0.5247], ["C", 0.3333, 0.8333, 0.5247], ["C", 0.1667, 1.0, 0.5247], ["C", 0.3333, 0.3333, 0.5247], ["C", 0.5, 0.6667, 0.5247], ["C", 0.5, 0.1667, 0.5247], ["C", 0.6667, 0.5, 0.5247], ["C", 0.8333, 0.8333, 0.5247], ["C", 0.6667, 1.0, 0.5247], ["C", 0.8333, 0.3333, 0.5247], ["C", 0.0, 0.6667, 0.5247], ["C", 0.0, 0.1667, 0.5247], ["Si", 0.1667, 0.5, 0.4837], ["Si", 0.3333, 0.8333, 0.4837], ["Si", 0.1667, 1.0, 0.4837], ["Si", 0.3333, 0.3333, 0.4837], ["Si", 0.5, 0.6667, 0.4837], ["Si", 0.5, 0.1667, 0.4837], ["Si", 0.6667, 0.5, 0.4837], ["Si", 0.8333, 0.8333, 0.4837], ["Si", 0.6667, 1.0, 0.4837], ["Si", 0.8333, 0.3333, 0.4837], ["Si", 0.0, 0.6667, 0.4837], ["Si", 0.0, 0.1667, 0.4837], ["C", 0.1667, 0.6667, 0.4701], ["C", 0.3333, 0.0, 0.4701], ["C", 0.1667, 0.1667, 0.4701], ["C", 0.3333, 0.5, 0.4701], ["C", 0.5, 0.8333, 0.4701], ["C", 0.5, 0.3333, 0.4701], ["C", 0.6667, 0.6667, 0.4701], ["C", 0.8333, 0.0, 0.4701], ["C", 0.6667, 0.1667, 0.4701], ["C", 0.8333, 0.5, 0.4701], ["C", 0.0, 0.8333, 0.4701], ["C", 0.0, 0.3333, 0.4701], ["Si", 0.1667, 0.6667, 0.4293], ["Si", 0.3333, 0.0, 0.4293], ["Si", 0.1667, 0.1667, 0.4293], ["Si", 0.3333, 0.5, 0.4293], ["Si", 0.5, 0.8333, 0.4293], ["Si", 0.5, 0.3333, 0.4293], ["Si", 0.6667, 0.6667, 0.4293], ["Si", 0.8333, 0.0, 0.4293], ["Si", 0.6667, 0.1667, 0.4293], ["Si", 0.8333, 0.5, 0.4293], ["Si", 0.0, 0.8333, 0.4293], ["Si", 0.0, 0.3333, 0.4293], ["C", 1.0, 0.5, 0.4158], ["C", 0.1667, 0.8333, 0.4158], ["C", 0.0, 0.0, 0.4158], ["C", 0.1667, 0.3333, 0.4158], ["C", 0.3333, 0.6667, 0.4158], ["C", 0.3333, 0.1667, 0.4158], ["C", 0.5, 0.5, 0.4158], ["C", 0.6667, 0.8333, 0.4158], ["C", 0.5, 1.0, 0.4158], ["C", 0.6667, 0.3333, 0.4158], ["C", 0.8333, 0.6667, 0.4158], ["C", 0.8333, 0.1667, 0.4158], ["Si", 1.0, 0.5, 0.3748], ["Si", 0.1667, 0.8333, 0.3748], ["Si", 0.0, 0.0, 0.3748], ["Si", 0.1667, 0.3333, 0.3748], ["Si", 0.3333, 0.6667, 0.3748], ["Si", 0.3333, 0.1667, 0.3748], ["Si", 0.5, 0.5, 0.3748], ["Si", 0.6667, 0.8333, 0.3748], ["Si", 0.5, 1.0, 0.3748], ["Si", 0.6667, 0.3333, 0.3748], ["Si", 0.8333, 0.6667, 0.3748], ["Si", 0.8333, 0.1667, 0.3748], ["C", 0.1667, 0.6667, 0.3612], ["C", 0.3333, 0.0, 0.3612], ["C", 0.1667, 0.1667, 0.3612], ["C", 0.3333, 0.5, 0.3612], ["C", 0.5, 0.8333, 0.3612], ["C", 0.5, 0.3333, 0.3612], ["C", 0.6667, 0.6667, 0.3612], ["C", 0.8333, 0.0, 0.3612], ["C", 0.6667, 0.1667, 0.3612], ["C", 0.8333, 0.5, 0.3612], ["C", 0.0, 0.8333, 0.3612], ["C", 0.0, 0.3333, 0.3612], ["H", 0.1667, 0.6667, 0.3381], ["H", 0.3333, 0.0, 0.3381], ["H", 0.1667, 0.1667, 0.3381], ["H", 0.3333, 0.5, 0.3381], ["H", 0.5, 0.8333, 0.3381], ["H", 0.5, 0.3333, 0.3381], ["H", 0.6667, 0.6667, 0.3381], ["H", 0.8333, 0.0, 0.3381], ["H", 0.6667, 0.1667, 0.3381], ["H", 0.8333, 0.5, 0.3381], ["H", 0.0, 0.8333, 0.3381], ["H", 0.0, 0.3333, 0.3381], ["Si", 0.9913, 0.5012, 0.9981], ["Si", 0.1684, 0.8381, 0.9996], ["Si", 0.9941, 0.0033, 0.9998], ["Si", 0.1596, 0.3299, 0.9987], ["Si", 0.3364, 0.6645, 0.9981], ["Si", 0.3237, 0.1605, 0.0002], ["Si", 0.5025, 0.4962, 0.0001], ["Si", 0.6608, 0.8309, 0.9993], ["Si", 0.5006, 0.001, 0.0009], ["Si", 0.6567, 0.3273, 0.0015], ["Si", 0.8341, 0.6702, 0.0012], ["Si", 0.8306, 0.1669, 0.001], ["C", 0.1655, 0.6661, 0.0111], ["C", 0.3332, 0.0003, 0.0144], ["C", 0.1614, 0.1665, 0.0141], ["C", 0.3316, 0.496, 0.012], ["C", 0.4964, 0.8315, 0.0139], ["C", 0.4916, 0.3275, 0.0147], ["C", 0.6653, 0.667, 0.0138], ["C", 0.8269, 0.9974, 0.0141], ["C", 0.6659, 0.1669, 0.0146], ["C", 0.8269, 0.4984, 0.0139], ["C", 0.0011, 0.8383, 0.0136], ["C", 0.9977, 0.3375, 0.0133], ["Si", 0.1667, 0.6664, 0.0533], ["Si", 0.3333, 0.0, 0.0546], ["Si", 0.1658, 0.1669, 0.0544], ["Si", 0.3327, 0.4989, 0.0536], ["Si", 0.4992, 0.8328, 0.0543], ["Si", 0.498, 0.3321, 0.0548], ["Si", 0.6664, 0.6669, 0.0544], ["Si", 0.832, 0.9991, 0.0544], ["Si", 0.6668, 0.1667, 0.0549], ["Si", 0.8324, 0.4995, 0.0544], ["Si", 0.0006, 0.8349, 0.0543], ["Si", 1.0, 0.3348, 0.054], ["C", 0.1667, 0.5, 0.0679], ["C", 0.3333, 0.8333, 0.0679], ["C", 0.1667, 1.0, 0.0679], ["C", 0.3333, 0.3333, 0.0679], ["C", 0.5, 0.6667, 0.0679], ["C", 0.5, 0.1667, 0.0679], ["C", 0.6667, 0.5, 0.0679], ["C", 0.8333, 0.8333, 0.0679], ["C", 0.6667, 1.0, 0.0679], ["C", 0.8333, 0.3333, 0.0679], ["C", 0.0, 0.6667, 0.0679], ["C", 0.0, 0.1667, 0.0679], ["Si", 0.1667, 0.5, 0.1089], ["Si", 0.3333, 0.8333, 0.1089], ["Si", 0.1667, 1.0, 0.1089], ["Si", 0.3333, 0.3333, 0.1089], ["Si", 0.5, 0.6667, 0.1089], ["Si", 0.5, 0.1667, 0.1089], ["Si", 0.6667, 0.5, 0.1089], ["Si", 0.8333, 0.8333, 0.1089], ["Si", 0.6667, 1.0, 0.1089], ["Si", 0.8333, 0.3333, 0.1089], ["Si", 0.0, 0.6667, 0.1089], ["Si", 0.0, 0.1667, 0.1089], ["C", 0.1667, 0.6667, 0.1225], ["C", 0.3333, 0.0, 0.1225], ["C", 0.1667, 0.1667, 0.1225], ["C", 0.3333, 0.5, 0.1225], ["C", 0.5, 0.8333, 0.1225], ["C", 0.5, 0.3333, 0.1225], ["C", 0.6667, 0.6667, 0.1225], ["C", 0.8333, 0.0, 0.1225], ["C", 0.6667, 0.1667, 0.1225], ["C", 0.8333, 0.5, 0.1225], ["C", 0.0, 0.8333, 0.1225], ["C", 0.0, 0.3333, 0.1225], ["Si", 0.1667, 0.6667, 0.1634], ["Si", 0.3333, 0.0, 0.1634], ["Si", 0.1667, 0.1667, 0.1634], ["Si", 0.3333, 0.5, 0.1634], ["Si", 0.5, 0.8333, 0.1634], ["Si", 0.5, 0.3333, 0.1634], ["Si", 0.6667, 0.6667, 0.1634], ["Si", 0.8333, 0.0, 0.1634], ["Si", 0.6667, 0.1667, 0.1634], ["Si", 0.8333, 0.5, 0.1634], ["Si", 0.0, 0.8333, 0.1634], ["Si", 0.0, 0.3333, 0.1634], ["C", 1.0, 0.5, 0.1768], ["C", 0.1667, 0.8333, 0.1768], ["C", 0.0, 0.0, 0.1768], ["C", 0.1667, 0.3333, 0.1768], ["C", 0.3333, 0.6667, 0.1768], ["C", 0.3333, 0.1667, 0.1768], ["C", 0.5, 0.5, 0.1768], ["C", 0.6667, 0.8333, 0.1768], ["C", 0.5, 1.0, 0.1768], ["C", 0.6667, 0.3333, 0.1768], ["C", 0.8333, 0.6667, 0.1768], ["C", 0.8333, 0.1667, 0.1768], ["Si", 1.0, 0.5, 0.2178], ["Si", 0.1667, 0.8333, 0.2178], ["Si", 0.0, 0.0, 0.2178], ["Si", 0.1667, 0.3333, 0.2178], ["Si", 0.3333, 0.6667, 0.2178], ["Si", 0.3333, 0.1667, 0.2178], ["Si", 0.5, 0.5, 0.2178], ["Si", 0.6667, 0.8333, 0.2178], ["Si", 0.5, 1.0, 0.2178], ["Si", 0.6667, 0.3333, 0.2178], ["Si", 0.8333, 0.6667, 0.2178], ["Si", 0.8333, 0.1667, 0.2178], ["C", 0.1667, 0.6667, 0.2314], ["C", 0.3333, 0.0, 0.2314], ["C", 0.1667, 0.1667, 0.2314], ["C", 0.3333, 0.5, 0.2314], ["C", 0.5, 0.8333, 0.2314], ["C", 0.5, 0.3333, 0.2314], ["C", 0.6667, 0.6667, 0.2314], ["C", 0.8333, 0.0, 0.2314], ["C", 0.6667, 0.1667, 0.2314], ["C", 0.8333, 0.5, 0.2314], ["C", 0.0, 0.8333, 0.2314], ["C", 0.0, 0.3333, 0.2314], ["H", 0.1667, 0.6667, 0.2546], ["H", 0.3333, 0.0, 0.2546], ["H", 0.1667, 0.1667, 0.2546], ["H", 0.3333, 0.5, 0.2546], ["H", 0.5, 0.8333, 0.2546], ["H", 0.5, 0.3333, 0.2546], ["H", 0.6667, 0.6667, 0.2546], ["H", 0.8333, 0.0, 0.2546], ["H", 0.6667, 0.1667, 0.2546], ["H", 0.8333, 0.5, 0.2546], ["H", 0.0, 0.8333, 0.2546], ["H", 0.0, 0.3333, 0.2546], ["Si", 0.9639, 0.1058, 0.8375], ["O", 0.0691, 0.8287, 0.8691], ["O", 0.4603, 0.3175, 0.9218], ["O", 0.4927, 0.5028, 0.6266], ["Si", 0.5098, 0.2147, 0.7458], ["Si", 0.9392, 0.1675, 0.7778], ["O", 0.1516, 0.6705, 0.8432], ["O", 0.5155, 0.0127, 0.9667], ["Si", 0.0897, 0.6987, 0.7437], ["O", 0.1752, 0.326, 0.6292], ["O", 0.658, 0.1279, 0.9156], ["O", 0.2318, 0.7629, 0.7649], ["O", 0.3856, 0.3239, 0.6833], ["O", 0.9676, 0.6845, 0.6786], ["Hf", 0.7906, 0.1234, 0.8855], ["O", 0.3601, 0.3472, 0.8242], ["O", 0.497, 0.5308, 0.7223], ["O", 0.6622, 0.529, 0.6797], ["O", 0.0289, 0.0117, 0.6301], ["Si", 0.5136, 0.0109, 0.931], ["O", 0.1291, 0.3056, 0.9638], ["O", 0.9683, 0.5125, 0.963], ["O", 0.5842, 0.3531, 0.724], ["O", 0.0313, 0.1806, 0.8066], ["O", 0.5198, 0.8275, 0.7749], ["O", 0.9077, 0.94, 0.8305], ["O", 0.8783, 0.5497, 0.8595], ["Hf", 0.9776, 0.854, 0.6614], ["O", 0.38, 0.9392, 0.6834], ["Hf", 0.6859, 0.3793, 0.8502], ["Si", 0.0036, 0.8248, 0.9007], ["O", 0.5335, 0.6456, 0.9171], ["O", 0.0725, 0.183, 0.6901], ["O", 0.5309, 0.4907, 0.9657], ["Si", 0.4577, 0.3363, 0.8869], ["O", 0.9998, 0.1233, 0.7496], ["O", 0.8279, 0.209, 0.631], ["Si", 0.98, 0.1657, 0.9494], ["O", 0.763, 0.2468, 0.8576], ["O", 0.7421, 0.4908, 0.9283], ["O", 0.6464, 0.9812, 0.6838], ["O", 0.8554, 0.6816, 0.9667], ["O", 0.6432, 0.8171, 0.9644], ["O", 0.813, 0.8526, 0.6812], ["Si", 0.4666, 0.3658, 0.7966], ["Hf", 0.6305, 0.6552, 0.6523], ["O", 0.8411, 0.7948, 0.8984], ["O", 0.044, 0.5627, 0.7196], ["Hf", 0.8623, 0.3812, 0.7472], ["O", 0.304, 0.6384, 0.8042], ["O", 0.9517, 0.164, 0.9159], ["O", 0.306, 0.333, 0.879], ["O", 0.702, 0.3666, 0.6277], ["O", 0.5389, 0.7106, 0.6827], ["O", 0.594, 0.491, 0.8765], ["Si", 0.3696, 0.4804, 0.7452], ["O", 0.9858, 0.0265, 0.965], ["Si", 0.5869, 0.4042, 0.9445], ["Si", 0.1782, 0.662, 0.6381], ["Si", 0.2373, 0.999, 0.9423], ["O", 0.9415, 0.3215, 0.7782], ["Si", 0.898, 0.5928, 0.9433], ["O", 0.3628, 0.658, 0.9636], ["O", 0.7579, 0.7879, 0.7834], ["O", 0.9482, 0.7329, 0.817], ["O", 0.4963, 0.2309, 0.8695], ["O", 0.1705, 0.6245, 0.6716], ["O", 0.6924, 0.6892, 0.8373], ["O", 0.5063, 0.9883, 0.6313], ["O", 0.164, 0.8062, 0.6285], ["Si", 0.2423, 0.5919, 0.836], ["Si", 0.01, 0.5635, 0.6852], ["O", 0.0079, 0.6944, 0.9192], ["Si", 0.8226, 0.7805, 0.8153], ["Hf", 0.2183, 0.2119, 0.6588], ["Si", 0.7665, 0.2977, 0.6508], ["O", 0.6244, 0.1922, 0.6698], ["O", 0.658, 0.2179, 0.7546], ["Si", 0.0101, 0.6936, 0.8462], ["O", 0.6641, 0.8291, 0.6277], ["O", 0.3221, 0.6008, 0.7479], ["Si", 0.3484, 0.7135, 0.7731], ["O", 0.6955, 0.8668, 0.7316], ["O", 0.2968, 0.1368, 0.9654], ["O", 0.3788, 0.0846, 0.7276], ["O", 0.1794, 0.8592, 0.9648], ["O", 0.4411, 0.4757, 0.7762], ["O", 0.6833, 0.9197, 0.8758], ["O", 0.4797, 0.8502, 0.9235], ["Si", 0.272, 0.969, 0.7039], ["O", 0.3331, 0.1685, 0.6288], ["O", 0.6257, 0.309, 0.967], ["Si", 0.6714, 0.8544, 0.6968], ["Si", 0.5354, 0.0174, 0.6666], ["O", 0.3251, 0.6746, 0.6256], ["Si", 0.6868, 0.8756, 0.7668], ["Si", 0.0608, 0.2361, 0.7219], ["O", 0.1418, 0.8391, 0.7227], ["Si", 0.5316, 0.4319, 0.7009], ["O", 0.9413, 0.5972, 0.7612], ["O", 0.1761, 0.0046, 0.6804], ["O", 0.029, 0.5256, 0.6252], ["O", 0.8436, 0.1676, 0.9663], ["O", 0.1543, 0.4144, 0.8413], ["O", 0.7733, 0.0365, 0.7807], ["Hf", 0.6518, 0.7187, 0.8787], ["O", 0.8827, 0.4077, 0.6742], ["O", 0.3857, 0.5969, 0.8543], ["O", 0.9464, 0.2944, 0.7214], ["O", 0.111, 0.9708, 0.9196], ["Si", 0.3053, 0.4138, 0.8494], ["O", 0.6197, 0.4034, 0.8112], ["O", 0.3718, 0.0213, 0.9233], ["Si", 0.5051, 0.735, 0.941], ["O", 0.2254, 0.3403, 0.7342], ["O", 0.4285, 0.2307, 0.7746], ["O", 0.8359, 0.7011, 0.6292]]}, "structure_after_r2scan": {"lattice_angstrom": [[9.228, 5.328, 0.0], [-9.228, 5.328, 0.0], [0.0, 0.0, 46.241]], "sites_fractional": [["Si", 0.0056, 0.5043, 0.5901], ["Si", 0.1695, 0.8329, 0.5923], ["Si", 0.0082, 0.0055, 0.5948], ["Si", 0.1712, 0.3335, 0.5943], ["Si", 0.3381, 0.6687, 0.5902], ["Si", 0.3371, 0.1676, 0.5937], ["Si", 0.4999, 0.5, 0.5919], ["Si", 0.6689, 0.8343, 0.5936], ["Si", 0.5038, 0.9988, 0.5953], ["Si", 0.6726, 0.3397, 0.5927], ["Si", 0.836, 0.674, 0.5938], ["Si", 0.835, 0.1756, 0.5954], ["C", 0.1708, 0.6698, 0.5768], ["C", 0.337, 0.9993, 0.5803], ["C", 0.1699, 0.1676, 0.579], ["C", 0.3335, 0.4995, 0.5785], ["C", 0.5041, 0.8362, 0.5788], ["C", 0.503, 0.3336, 0.5793], ["C", 0.6684, 0.6673, 0.5786], ["C", 0.8376, 0.0057, 0.5819], ["C", 0.6666, 0.1675, 0.5801], ["C", 0.8372, 0.5062, 0.579], ["C", 0.0036, 0.8368, 0.5798], ["C", 0.0024, 0.3337, 0.5796], ["Si", 0.1677, 0.6678, 0.5373], ["Si", 0.3346, 0.0001, 0.539], ["Si", 0.1673, 0.167, 0.5387], ["Si", 0.3331, 0.4996, 0.5381], ["Si", 0.5014, 0.8347, 0.5384], ["Si", 0.5007, 0.3334, 0.5386], ["Si", 0.6674, 0.6671, 0.5384], ["Si", 0.8348, 0.002, 0.5397], ["Si", 0.6665, 0.1664, 0.539], ["Si", 0.8339, 0.5019, 0.5383], ["Si", 0.0008, 0.8343, 0.5387], ["Si", 0.0007, 0.3328, 0.5387], ["C", 0.1667, 0.5, 0.5247], ["C", 0.3333, 0.8333, 0.5247], ["C", 0.1667, 1.0, 0.5247], ["C", 0.3333, 0.3333, 0.5247], ["C", 0.5, 0.6667, 0.5247], ["C", 0.5, 0.1667, 0.5247], ["C", 0.6667, 0.5, 0.5247], ["C", 0.8333, 0.8333, 0.5247], ["C", 0.6667, 1.0, 0.5247], ["C", 0.8333, 0.3333, 0.5247], ["C", 0.0, 0.6667, 0.5247], ["C", 0.0, 0.1667, 0.5247], ["Si", 0.1667, 0.5, 0.4837], ["Si", 0.3333, 0.8333, 0.4837], ["Si", 0.1667, 1.0, 0.4837], ["Si", 0.3333, 0.3333, 0.4837], ["Si", 0.5, 0.6667, 0.4837], ["Si", 0.5, 0.1667, 0.4837], ["Si", 0.6667, 0.5, 0.4837], ["Si", 0.8333, 0.8333, 0.4837], ["Si", 0.6667, 1.0, 0.4837], ["Si", 0.8333, 0.3333, 0.4837], ["Si", 0.0, 0.6667, 0.4837], ["Si", 0.0, 0.1667, 0.4837], ["C", 0.1667, 0.6667, 0.4701], ["C", 0.3333, 0.0, 0.4701], ["C", 0.1667, 0.1667, 0.4701], ["C", 0.3333, 0.5, 0.4701], ["C", 0.5, 0.8333, 0.4701], ["C", 0.5, 0.3333, 0.4701], ["C", 0.6667, 0.6667, 0.4701], ["C", 0.8333, 0.0, 0.4701], ["C", 0.6667, 0.1667, 0.4701], ["C", 0.8333, 0.5, 0.4701], ["C", 0.0, 0.8333, 0.4701], ["C", 0.0, 0.3333, 0.4701], ["Si", 0.1667, 0.6667, 0.4293], ["Si", 0.3333, 0.0, 0.4293], ["Si", 0.1667, 0.1667, 0.4293], ["Si", 0.3333, 0.5, 0.4293], ["Si", 0.5, 0.8333, 0.4293], ["Si", 0.5, 0.3333, 0.4293], ["Si", 0.6667, 0.6667, 0.4293], ["Si", 0.8333, 0.0, 0.4293], ["Si", 0.6667, 0.1667, 0.4293], ["Si", 0.8333, 0.5, 0.4293], ["Si", 0.0, 0.8333, 0.4293], ["Si", 0.0, 0.3333, 0.4293], ["C", 1.0, 0.5, 0.4158], ["C", 0.1667, 0.8333, 0.4158], ["C", 0.0, 0.0, 0.4158], ["C", 0.1667, 0.3333, 0.4158], ["C", 0.3333, 0.6667, 0.4158], ["C", 0.3333, 0.1667, 0.4158], ["C", 0.5, 0.5, 0.4158], ["C", 0.6667, 0.8333, 0.4158], ["C", 0.5, 1.0, 0.4158], ["C", 0.6667, 0.3333, 0.4158], ["C", 0.8333, 0.6667, 0.4158], ["C", 0.8333, 0.1667, 0.4158], ["Si", 1.0, 0.5, 0.3748], ["Si", 0.1667, 0.8333, 0.3748], ["Si", 0.0, 0.0, 0.3748], ["Si", 0.1667, 0.3333, 0.3748], ["Si", 0.3333, 0.6667, 0.3748], ["Si", 0.3333, 0.1667, 0.3748], ["Si", 0.5, 0.5, 0.3748], ["Si", 0.6667, 0.8333, 0.3748], ["Si", 0.5, 1.0, 0.3748], ["Si", 0.6667, 0.3333, 0.3748], ["Si", 0.8333, 0.6667, 0.3748], ["Si", 0.8333, 0.1667, 0.3748], ["C", 0.1667, 0.6667, 0.3612], ["C", 0.3333, 0.0, 0.3612], ["C", 0.1667, 0.1667, 0.3612], ["C", 0.3333, 0.5, 0.3612], ["C", 0.5, 0.8333, 0.3612], ["C", 0.5, 0.3333, 0.3612], ["C", 0.6667, 0.6667, 0.3612], ["C", 0.8333, 0.0, 0.3612], ["C", 0.6667, 0.1667, 0.3612], ["C", 0.8333, 0.5, 0.3612], ["C", 0.0, 0.8333, 0.3612], ["C", 0.0, 0.3333, 0.3612], ["H", 0.1667, 0.6667, 0.3381], ["H", 0.3333, 0.0, 0.3381], ["H", 0.1667, 0.1667, 0.3381], ["H", 0.3333, 0.5, 0.3381], ["H", 0.5, 0.8333, 0.3381], ["H", 0.5, 0.3333, 0.3381], ["H", 0.6667, 0.6667, 0.3381], ["H", 0.8333, 0.0, 0.3381], ["H", 0.6667, 0.1667, 0.3381], ["H", 0.8333, 0.5, 0.3381], ["H", 0.0, 0.8333, 0.3381], ["H", 0.0, 0.3333, 0.3381], ["Si", 0.9913, 0.4986, 0.9982], ["Si", 0.1677, 0.8355, 0.9996], ["Si", 0.9941, 0.0015, 0.9995], ["Si", 0.1598, 0.3286, 0.9985], ["Si", 0.336, 0.6629, 0.9979], ["Si", 0.3233, 0.1585, 0.9999], ["Si", 0.5028, 0.4947, 0.9997], ["Si", 0.6609, 0.8292, 0.9991], ["Si", 0.5, 0.9991, 0.0009], ["Si", 0.6571, 0.3257, 0.0014], ["Si", 0.8345, 0.6684, 0.0008], ["Si", 0.8303, 0.1652, 0.0007], ["C", 0.165, 0.6638, 0.0109], ["C", 0.3326, 0.9982, 0.0141], ["C", 0.1614, 0.1649, 0.0138], ["C", 0.3315, 0.4944, 0.0117], ["C", 0.4961, 0.8298, 0.0136], ["C", 0.4911, 0.3257, 0.0143], ["C", 0.6653, 0.6652, 0.0134], ["C", 0.8265, 0.9955, 0.0137], ["C", 0.6654, 0.1647, 0.0143], ["C", 0.8268, 0.4966, 0.0138], ["C", 0.0004, 0.8362, 0.0133], ["C", 0.9973, 0.3351, 0.0131], ["Si", 0.167, 0.6662, 0.0532], ["Si", 0.3335, 0.0, 0.0545], ["Si", 0.1661, 0.1668, 0.0542], ["Si", 0.3329, 0.4987, 0.0534], ["Si", 0.4994, 0.8327, 0.0541], ["Si", 0.4979, 0.3319, 0.0546], ["Si", 0.6667, 0.6669, 0.0542], ["Si", 0.832, 0.9989, 0.0542], ["Si", 0.667, 0.1666, 0.0547], ["Si", 0.8324, 0.4993, 0.0543], ["Si", 0.0006, 0.8349, 0.0541], ["Si", 0.0, 0.3345, 0.0539], ["C", 0.1667, 0.5, 0.0679], ["C", 0.3333, 0.8333, 0.0679], ["C", 0.1667, 1.0, 0.0679], ["C", 0.3333, 0.3333, 0.0679], ["C", 0.5, 0.6667, 0.0679], ["C", 0.5, 0.1667, 0.0679], ["C", 0.6667, 0.5, 0.0679], ["C", 0.8333, 0.8333, 0.0679], ["C", 0.6667, 1.0, 0.0679], ["C", 0.8333, 0.3333, 0.0679], ["C", 0.0, 0.6667, 0.0679], ["C", 0.0, 0.1667, 0.0679], ["Si", 0.1667, 0.5, 0.1089], ["Si", 0.3333, 0.8333, 0.1089], ["Si", 0.1667, 1.0, 0.1089], ["Si", 0.3333, 0.3333, 0.1089], ["Si", 0.5, 0.6667, 0.1089], ["Si", 0.5, 0.1667, 0.1089], ["Si", 0.6667, 0.5, 0.1089], ["Si", 0.8333, 0.8333, 0.1089], ["Si", 0.6667, 1.0, 0.1089], ["Si", 0.8333, 0.3333, 0.1089], ["Si", 0.0, 0.6667, 0.1089], ["Si", 0.0, 0.1667, 0.1089], ["C", 0.1667, 0.6667, 0.1225], ["C", 0.3333, 0.0, 0.1225], ["C", 0.1667, 0.1667, 0.1225], ["C", 0.3333, 0.5, 0.1225], ["C", 0.5, 0.8333, 0.1225], ["C", 0.5, 0.3333, 0.1225], ["C", 0.6667, 0.6667, 0.1225], ["C", 0.8333, 0.0, 0.1225], ["C", 0.6667, 0.1667, 0.1225], ["C", 0.8333, 0.5, 0.1225], ["C", 0.0, 0.8333, 0.1225], ["C", 0.0, 0.3333, 0.1225], ["Si", 0.1667, 0.6667, 0.1634], ["Si", 0.3333, 0.0, 0.1634], ["Si", 0.1667, 0.1667, 0.1634], ["Si", 0.3333, 0.5, 0.1634], ["Si", 0.5, 0.8333, 0.1634], ["Si", 0.5, 0.3333, 0.1634], ["Si", 0.6667, 0.6667, 0.1634], ["Si", 0.8333, 0.0, 0.1634], ["Si", 0.6667, 0.1667, 0.1634], ["Si", 0.8333, 0.5, 0.1634], ["Si", 0.0, 0.8333, 0.1634], ["Si", 0.0, 0.3333, 0.1634], ["C", 1.0, 0.5, 0.1768], ["C", 0.1667, 0.8333, 0.1768], ["C", 0.0, 0.0, 0.1768], ["C", 0.1667, 0.3333, 0.1768], ["C", 0.3333, 0.6667, 0.1768], ["C", 0.3333, 0.1667, 0.1768], ["C", 0.5, 0.5, 0.1768], ["C", 0.6667, 0.8333, 0.1768], ["C", 0.5, 1.0, 0.1768], ["C", 0.6667, 0.3333, 0.1768], ["C", 0.8333, 0.6667, 0.1768], ["C", 0.8333, 0.1667, 0.1768], ["Si", 1.0, 0.5, 0.2178], ["Si", 0.1667, 0.8333, 0.2178], ["Si", 0.0, 0.0, 0.2178], ["Si", 0.1667, 0.3333, 0.2178], ["Si", 0.3333, 0.6667, 0.2178], ["Si", 0.3333, 0.1667, 0.2178], ["Si", 0.5, 0.5, 0.2178], ["Si", 0.6667, 0.8333, 0.2178], ["Si", 0.5, 1.0, 0.2178], ["Si", 0.6667, 0.3333, 0.2178], ["Si", 0.8333, 0.6667, 0.2178], ["Si", 0.8333, 0.1667, 0.2178], ["C", 0.1667, 0.6667, 0.2314], ["C", 0.3333, 0.0, 0.2314], ["C", 0.1667, 0.1667, 0.2314], ["C", 0.3333, 0.5, 0.2314], ["C", 0.5, 0.8333, 0.2314], ["C", 0.5, 0.3333, 0.2314], ["C", 0.6667, 0.6667, 0.2314], ["C", 0.8333, 0.0, 0.2314], ["C", 0.6667, 0.1667, 0.2314], ["C", 0.8333, 0.5, 0.2314], ["C", 0.0, 0.8333, 0.2314], ["C", 0.0, 0.3333, 0.2314], ["H", 0.1667, 0.6667, 0.2546], ["H", 0.3333, 0.0, 0.2546], ["H", 0.1667, 0.1667, 0.2546], ["H", 0.3333, 0.5, 0.2546], ["H", 0.5, 0.8333, 0.2546], ["H", 0.5, 0.3333, 0.2546], ["H", 0.6667, 0.6667, 0.2546], ["H", 0.8333, 0.0, 0.2546], ["H", 0.6667, 0.1667, 0.2546], ["H", 0.8333, 0.5, 0.2546], ["H", 0.0, 0.8333, 0.2546], ["H", 0.0, 0.3333, 0.2546], ["Si", 0.9561, 0.0982, 0.8339], ["O", 0.0725, 0.8143, 0.8686], ["O", 0.4636, 0.3119, 0.9215], ["O", 0.4924, 0.4975, 0.6265], ["Si", 0.5117, 0.2009, 0.7454], ["Si", 0.9339, 0.1598, 0.7753], ["O", 0.1447, 0.6504, 0.8404], ["O", 0.5121, 0.0072, 0.9664], ["Si", 0.0871, 0.6862, 0.7433], ["O", 0.1764, 0.3208, 0.629], ["O", 0.6511, 0.1244, 0.9156], ["O", 0.2284, 0.7451, 0.7643], ["O", 0.3894, 0.3034, 0.683], ["O", 0.966, 0.6791, 0.6786], ["Hf", 0.7844, 0.1154, 0.8878], ["O", 0.3519, 0.3288, 0.823], ["O", 0.4986, 0.5047, 0.7222], ["O", 0.6619, 0.5136, 0.6782], ["O", 0.028, 0.0058, 0.6303], ["Si", 0.5078, 0.0036, 0.9313], ["O", 0.1292, 0.3042, 0.9633], ["O", 0.9672, 0.5048, 0.9629], ["O", 0.5991, 0.3367, 0.7224], ["O", 0.0301, 0.1732, 0.8038], ["O", 0.5142, 0.8145, 0.7788], ["O", 0.9151, 0.9353, 0.83], ["O", 0.8743, 0.5366, 0.8582], ["Hf", 0.9738, 0.8493, 0.6622], ["O", 0.3759, 0.9303, 0.6819], ["Hf", 0.6839, 0.3655, 0.8492], ["Si", 0.0085, 0.8137, 0.9004], ["O", 0.5323, 0.6421, 0.9166], ["O", 0.0713, 0.1776, 0.6887], ["O", 0.5309, 0.4878, 0.9651], ["Si", 0.46, 0.327, 0.8868], ["O", 0.9953, 0.1158, 0.7473], ["O", 0.8273, 0.2045, 0.6304], ["Si", 0.981, 0.1637, 0.9496], ["O", 0.7665, 0.2332, 0.8568], ["O", 0.7428, 0.4859, 0.9277], ["O", 0.6393, 0.9658, 0.6835], ["O", 0.8561, 0.6765, 0.9661], ["O", 0.6432, 0.8142, 0.9639], ["O", 0.8057, 0.8413, 0.6821], ["Si", 0.4621, 0.355, 0.7957], ["Hf", 0.6289, 0.6463, 0.6529], ["O", 0.8457, 0.7829, 0.8972], ["O", 0.0446, 0.5516, 0.719], ["Hf", 0.8511, 0.3691, 0.7451], ["O", 0.2779, 0.5932, 0.8005], ["O", 0.9524, 0.1608, 0.9157], ["O", 0.3078, 0.3212, 0.8783], ["O", 0.6992, 0.3584, 0.6274], ["O", 0.5336, 0.6945, 0.6838], ["O", 0.5939, 0.4815, 0.8753], ["Si", 0.3704, 0.4722, 0.7439], ["O", 0.9863, 0.0237, 0.9645], ["Si", 0.5885, 0.401, 0.9445], ["Si", 0.1776, 0.66, 0.6381], ["Si", 0.2345, 0.9929, 0.9425], ["O", 0.938, 0.3137, 0.7755], ["Si", 0.8984, 0.5855, 0.9435], ["O", 0.3622, 0.6561, 0.9631], ["O", 0.7567, 0.7802, 0.7838], ["O", 0.9468, 0.7238, 0.8167], ["O", 0.4979, 0.2209, 0.8692], ["O", 0.1698, 0.6212, 0.6714], ["O", 0.6924, 0.6871, 0.8377], ["O", 0.5075, 0.9845, 0.6307], ["O", 0.1633, 0.8034, 0.6282], ["Si", 0.2301, 0.5662, 0.8336], ["Si", 0.0089, 0.558, 0.685], ["O", 0.0098, 0.6831, 0.9189], ["Si", 0.822, 0.7717, 0.8156], ["Hf", 0.2196, 0.2044, 0.6583], ["Si", 0.765, 0.291, 0.6506], ["O", 0.6255, 0.1831, 0.6698], ["O", 0.654, 0.1969, 0.7553], ["Si", 0.0085, 0.6802, 0.8455], ["O", 0.6592, 0.8186, 0.6278], ["O", 0.3476, 0.6102, 0.7446], ["Si", 0.3455, 0.6964, 0.7727], ["O", 0.6813, 0.8526, 0.7329], ["O", 0.2952, 0.1322, 0.9648], ["O", 0.3795, 0.0751, 0.7266], ["O", 0.177, 0.8535, 0.9645], ["O", 0.4346, 0.4641, 0.7755], ["O", 0.6931, 0.9158, 0.8759], ["O", 0.4826, 0.8471, 0.9226], ["Si", 0.2706, 0.9591, 0.7034], ["O", 0.3322, 0.161, 0.6282], ["O", 0.6267, 0.3058, 0.9668], ["Si", 0.6626, 0.8406, 0.6979], ["Si", 0.5337, 0.0087, 0.6661], ["O", 0.3233, 0.6716, 0.6254], ["Si", 0.6789, 0.8634, 0.7683], ["Si", 0.0552, 0.2316, 0.7201], ["O", 0.1431, 0.8273, 0.7222], ["Si", 0.5368, 0.4122, 0.7], ["O", 0.9338, 0.5866, 0.7594], ["O", 0.173, 0.996, 0.6805], ["O", 0.0299, 0.5236, 0.6249], ["O", 0.8435, 0.165, 0.9657], ["O", 0.1457, 0.3896, 0.8418], ["O", 0.771, 0.0277, 0.7805], ["Hf", 0.656, 0.7099, 0.8797], ["O", 0.8829, 0.404, 0.6731], ["O", 0.3784, 0.5806, 0.851], ["O", 0.9333, 0.2804, 0.7191], ["O", 0.11, 0.962, 0.9188], ["Si", 0.3034, 0.3988, 0.8487], ["O", 0.6156, 0.3942, 0.8107], ["O", 0.3665, 0.0122, 0.9226], ["Si", 0.5045, 0.7311, 0.9412], ["O", 0.2173, 0.3432, 0.7327], ["O", 0.4287, 0.2246, 0.7728], ["O", 0.8347, 0.6982, 0.6292]]}, "definitions": "The barrier for holes is the channel's valence edge less the insulator's, and that for electrons is the insulator's conduction edge less the channel's. By our own rule, the glass's valence edge passes over one filled level for every 20 anions, which in oxides usually puts it 0.2 to 0.7 eV under the highest, and with nitrogen can put it further. Its conduction edge passes over up to as many empty levels that are spread over fewer than ten atoms.", "run_times": ["r²SCAN and HSE06 on the channel's crystal (8 atoms): 8 s on 16 vCPUs (Intel Xeon).", "melt, quench and vibrations of the glass with PET-MAD, 6 runs (105 atoms): 878 to 936 s each on 4 vCPUs (Intel Xeon).", "r²SCAN relaxation of the glass in the DFT code, 6 runs (105 atoms): 92 to 231 s each on 16 vCPUs (AMD EPYC, Intel Xeon).", "levels of the glass in the DFT code, once with HSE06 and twice with dielectric-dependent PBE0, 6 runs (105 atoms): 227 to 608 s each on 16 vCPUs (AMD EPYC, Intel Xeon).", "melt and quench of the insulator on the channel with PET-MAD, 10 runs (285 atoms): 729 to 2,213 s each on 16 vCPUs (AMD EPYC, Intel Xeon).", "r²SCAN relaxation of the stack in the DFT code, 10 runs (381 atoms): 164 to 324 s each on 16 vCPUs (AMD EPYC, Intel Xeon)."]}